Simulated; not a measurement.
{"formula": "BaPd2InSb", "space_group": "P4/nmm", "property": "plasma frequency and Fermi velocity", "method": {"name": "r²SCAN+rVV10", "program": "The DFT code and BoltzTraP2 26.3.1", "known_error": "In our tests on 28 metals, its plasma frequencies missed the measured ones by 13% in the median and were mostly too high, most of all in the magnets Fe and FeSn, at 1.7 and 2.6 times the measured."}, "notes": ["BoltzTraP2 interpolated the bands from 3654 irreducible k-points. The sums over the Fermi surface are at 300 K, without spin–orbit coupling. The plasma frequency is Drude's, unscreened. All electrons are taken to have one mean free path λ, which isn't calculated. Correlations that make electrons heavier are left out."], "values": {"plasma_frequency_eV": 4.0, "rms_fermi_velocity_1e5_m_per_s": 6.65, "resistivity_times_mean_free_path_1e-16_ohm_m2": 21.4, "lowest_plasma_frequency_eV": 1.72, "highest_plasma_frequency_eV": 4.75, "resistivity_times_mean_free_path_along_best_axis_1e-16_ohm_m2": 15.3, "resistivity_times_mean_free_path_along_worst_axis_1e-16_ohm_m2": 100}, "structure": {"origin_choice": 2, "cell": {"a": 4.849, "c": 10.352}, "sites": [["Ba", "2c", 0.25, 0.25, 0.2449], ["Pd", "2a", 0.75, 0.25, 0], ["Pd", "2c", 0.25, 0.25, 0.6193], ["In", "2c", 0.25, 0.25, 0.883], ["Sb", "2b", 0.75, 0.25, 0.5]], "relaxed_in": "r²SCAN+rVV10", "starting_structure": "a calculated one from the Open Quantum Materials Database"}, "ground_state": {"method": "r²SCAN+rVV10", "program": "dft", "energy_above_hull_meV_per_atom": 115, "magnetic_order": "none"}, "notes_on_the_results": {"notes": ["The plasma frequency is 4.75 eV in the ab plane and 1.72 along c, with a root mean square of 4.00. On their own k-mesh, these sums have 0.34 states per eV and atom at the Fermi level.", "The resistivity times λ is 15.3 × 10⁻¹⁶ Ω m² in the ab plane and 100 along c, with a harmonic mean of 21.4."]}, "run_times": {"this_property": ["r²SCAN+rVV10 single point with band energies, 13 runs (10 atoms, 192 k-points): from 7 s (bands at 40 k-points) to 50 s (bands at 1,218 k-points) on 16 vCPUs, summing to 6.1 min.", "BoltzTraP2, band interpolation and Boltzmann transport, 5 runs (10 atoms): from 4 s (5 bands, 40 irreducible k-points) to 21 s (5 bands, 1,365 irreducible k-points) on 4 vCPUs (AMD EPYC), summing to 46 s.", "BoltzTraP2, band interpolation and Boltzmann transport (10 atoms, 6 bands, 3,654 irreducible k-points): 61 s on 32 vCPUs (AMD EPYC).", "Together these used 2.2 vCPU-hours."]}}